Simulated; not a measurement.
{"film": "amorphous Zn₂SiO₄", "guest": "Cd", "method": "Plane-wave PAW DFT in our DFT code, at Γ, in fixed periodic cells with one added atom of the guest. Many starts were proposed by a learned potential, and r²SCAN found every structure here, with a cutoff of 330 eV, coarse grids and a held total spin. Energies are single points at those structures, with a free spin and the program's search for lower electronic states, in r²SCAN, r²SCAN+rVV10 and PBEsol at 570 eV, and in HSE06 and DD-PBE0 at 510 eV. (The cutoffs are smooth, and the program's warnings quote their upper ends, 10% higher.) Another method may prefer another site, spin or path than r²SCAN's. DD-PBE0 is PBE0 with 1/ε∞ of exact exchange, here 0.32. A full shell with a wide gap was tested for a magnetic state only in r²SCAN. There is no spin–orbit coupling, and no thermal or zero-point term. A cell's highest filled and lowest empty Kohn–Sham levels are given where they lie at the guest, shifted for its images, which can put them outside the gap.", "cells": "The film is modelled by 5 periodic cells, with no surface, which were chosen from 8 for a low energy and a wide gap. They were quenched from the melt, with springs to keep hot anions from pairing: 5 by the learned potential NEP89, under 1 GPa, at a median of about 8 K/ps. The learned potential PET-MAD-S 1.6 then annealed each briefly and kept whichever of 320 or more local disturbances lowered it, and r²SCAN+rVV10 relaxed it to zero stress. This record uses 2 of them.", "check_against_measurements": "We found no measured energy of solution or charge level to check these against. Ten ions' bonds in silica, two silicate glasses and As₂Se₃ were a mean of 3.7% from those in X-ray absorption, and mostly too long, which missed our mark of 3%. The measured ions have compensating charges nearby, which these lack, and six are in a glass of another composition.", "known_errors": "Cells scatter by a median 0.14 eV, and in 10 trials another seed's first search moved the stablest energy by a mean of 0.15 eV (each about 6% of a typical one), and at worst by 0.65 eV. In cells four times as large, 9 energies at charge +1 moved by a mean of 0.02 eV (about 1%), 16 at +2 by 0.10 eV (2%), and 10 at higher charges by 0.25 eV (5%), and at worst by 0.53 eV. About a tenth of charged sites have a potential that is centred away from the guest, and can be further off. VASP's r²SCAN, at the same structures, differed from 21 energies of solution by a mean of 0.04 eV (1.5%). A search twice as hard found a site over 0.1 eV lower for 16 of 81 charges, and ended that much higher for 3. Real films have rarer and deeper sites, and other defects, than a few small cells do, and their density may differ.", "film_alone": {"atoms_in_a_cell": {"O": 64, "Si": 16, "Zn": 32}, "density_g_per_cm3": 4.56, "r²SCAN_permittivity_at_Γ_as_a_median_of_three_cells": {"static": 9.92, "optical": 3.15}, "gap_at_Γ_eV": {"r²SCAN": 2.85, "r²SCAN+rVV10": 2.79, "PBEsol": 2.27, "HSE06": 4.15, "DD-PBE0": 5.62}}, "definitions": "An energy of solution is that of moving one atom from its own crystal (hcp Cd, relaxed in each semilocal method on a dense mesh), or from the vacuum, to the lowest site found in a cell. Any electrons go to or from the middle of that method's gap. A real contact sets another Fermi level, and each eV higher adds the charge × 1 eV, so a negative energy needn't mean that the metal dissolves. A charge is the whole cell's, and needn't be the guest's oxidation state. Its images are corrected by Kumagai and Oba's scheme. Charges from 0 to +2 were tried. A learned potential relaxed over 100 starts in a cell, in its voids and its bonds, and at each charge r²SCAN relaxed the lowest few and some others. In cell 1 r²SCAN also started from low sites found there for Ca, Mn and Zn. In cell 2 r²SCAN also started from low sites found there for W, Ir and Sn. The guest replaces no atom, so a slow reaction with the film could end lower. A charge has values only if r²SCAN leaves no loose electron, hole or spin in the film in at least half of the cells, though the film's own bonds may take up or give a pair of electrons. A level under 0 or over the gap lies in a band. Two of the film's atoms count as bonded up to 0.33 Å over their covalent radii's sum, unless both are Si, Ge, B or P and they share two or more N, O or C neighbours. A bond is listed as broken or made only if their distance also changes by over 0.5 Å, and a metal's contacts with metals, Si or Ge aren't listed.", "stablest_charge_at_mid-gap": {"r²SCAN": "+2", "r²SCAN+rVV10": "+2", "PBEsol": "+2", "HSE06": "+2", "DD-PBE0": "+2"}, "mean_charge_levels_over_the_valence_edge_eV": {"r²SCAN": {"+2/0": 2.18}, "r²SCAN+rVV10": {"+2/0": 2.16}, "PBEsol": {"+2/0": 1.88}, "HSE06": {"+2/0": 3.16}, "DD-PBE0": {"+2/0": 4.05}}, "methods_agree_on": {"the_stablest_charge": true, "the_sign_from_its_crystal": true, "the_sign_from_the_free_atom": true}, "by_charge": {"0": {"mean_from_its_crystal_eV": {"r²SCAN": 0.39, "r²SCAN+rVV10": 0.19, "PBEsol": 0.45}, "mean_from_the_free_atom_eV": {"r²SCAN": -0.68, "r²SCAN+rVV10": -1.14, "PBEsol": -0.74, "HSE06": -0.02, "DD-PBE0": -0.08}, "r²SCAN_lowest_sites": {"cell 1": {"from_its_crystal_eV": 0.5, "film's_bonds_changed": {"broken": {"Zn–O": 7}, "made": {"Zn–O": 3}}, "neighbours_Å": "O 2.33, O 2.35, Zn 2.53, O 2.57, O 2.65", "guest's_Bader_charge_e": 0.8, "cell's_moment_μB": 0, "highest_filled_level": {"over_the_film's_valence_edge_eV": 1.37, "share_on_the_guest": 0.24}, "atoms_within_3.6_Å_of_the_guest_xyz": "O -1.28 -0.44 -1.90; O 0.88 1.01 -1.93; Zn 0.47 2.07 1.38; O 2.14 -1.32 0.57; O -0.49 -1.63 2.04; O 0.31 -2.99 -0.16; O -2.63 -0.01 1.54; Si 1.82 -2.47 -0.53; O -2.29 2.21 0.06; Zn 1.47 -1.51 2.41; Zn -2.44 1.17 -1.73; Si -2.47 1.59 1.58; O 1.86 -1.89 -2.03; Si 1.03 2.60 -1.91; O -1.19 1.94 2.51; Zn 2.30 -0.08 -2.57; Si -2.17 -1.77 -2.26"}, "cell 2": {"film's_bonds_changed": {"broken": {"Zn–O": 52, "Si–O": 1}, "made": {"Zn–O": 49, "Si–O": 1}}, "guest's_Bader_charge_e": 1.34, "cell's_moment_μB": 0, "highest_filled_level": {"over_the_film's_valence_edge_eV": 0.55, "share_on_the_guest": 0.03}, "atoms_within_3.6_Å_of_the_guest_xyz": "O 0.00 -1.75 1.20; O -1.68 0.77 -1.09; O 1.58 1.53 -0.01; O -0.35 -1.92 -1.65; O 0.01 0.95 2.38; O 2.18 -1.19 -1.01; Zn -0.03 -0.93 2.86; Zn -0.99 -2.93 0.16; Zn 1.31 2.18 1.80; Si 1.25 -2.01 -2.10; Si -2.35 2.20 -1.15; Zn -1.75 -1.09 -2.74; O -2.70 -0.02 2.16; Si 2.21 2.43 -1.18"}}}}, "charges_with_no_value": {"+1": "In r²SCAN an electron lies in the film, away from the guest, in most or all of the cells."}, "doubts": ["Some of these results are doubtful; see the notes after them."], "notes_on_the_results": {"doubts": ["At charge +2 in cell 2, the film ends 0.73 eV lower in r²SCAN once the guest is taken out again, and that gain isn't counted."]}, "run_times": ["the guest's starting places, by geometry alone, 2 runs: 6 to 7 s each on 4 vCPUs (AMD EPYC 9755).", "relaxations with a learned potential, and not DFT, 12 runs (113 atoms): 6 to 18 s each on one shared H100.", "relaxations at each charge, in r²SCAN at the searches' cutoff, in our DFT code, 2 runs (113 atoms): 45 to 61 s each on one H100.", "relaxations at each charge, in r²SCAN at the searches' cutoff, in our DFT code, 6 runs (113 atoms): 45 to 331 s each on 4 vCPUs (AMD EPYC 9755).", "relaxations of the film with the guest taken out, in r²SCAN at the searches' cutoff, in our DFT code, 6 runs (112 atoms): 137 to 421 s each on 4 vCPUs (AMD EPYC 9755).", "single points in r²SCAN, with the search for lower states, in our DFT code, 6 runs (112 atoms): 49 to 139 s each on 8 vCPUs (AMD EPYC 9755).", "single points in r²SCAN, then r²SCAN+rVV10, then PBEsol, with the search for lower states, in our DFT code, 6 runs (112 to 113 atoms): 65 to 116 s each on 8 vCPUs (AMD EPYC, AMD EPYC 9755).", "single points in HSE06, then DD-PBE0, with the search for lower states, in our DFT code, 2 runs (112 atoms): 13 to 15 s each on one H200.", "single points in HSE06, then DD-PBE0, with the search for lower states, in our DFT code, 4 runs (113 atoms): 14 to 21 s each on one H100.", "the free atom in r²SCAN, in our DFT code (1 atoms): 21 s on 8 vCPUs (AMD EPYC).", "the free atom in r²SCAN+rVV10, in our DFT code (1 atoms): 33 s on 8 vCPUs (AMD EPYC).", "the free atom in PBEsol, in our DFT code (1 atoms): 8 s on 8 vCPUs (AMD EPYC).", "the free atom in HSE06, in our DFT code (1 atoms): 29 s on 8 vCPUs (AMD EPYC).", "the free atom in DD-PBE0, in our DFT code (1 atoms): 40 s on 8 vCPUs (AMD EPYC 9755).", "the guest's own crystal, relaxed in r²SCAN, in our DFT code (2 atoms): 21 s on 8 vCPUs (AMD EPYC).", "the guest's own crystal, relaxed in r²SCAN+rVV10, in our DFT code (2 atoms): 26 s on 8 vCPUs (AMD EPYC).", "the guest's own crystal, relaxed in PBEsol, in our DFT code (2 atoms): 16 s on 8 vCPUs (AMD EPYC)."]}